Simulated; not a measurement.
{"film": "amorphous In–Ga–Zn oxide (In:Ga:Zn = 4:2:3)", "defect": "one added H", "method": "Plane-wave PAW DFT in VASP 6.6.1, with the potentials In_d, Ga_d_GW, Zn, O and H, at 450 eV, in a periodic amorphous cell of about 72 metal atoms, made self-consistent at the one k-point (¼, ¼, ¼). Each run begins with a rough one in PBEsol, which in a charged cell gives a BRMIX warning, as it starts from neutral atoms. Every run is a single point at a structure that r²SCAN relaxed in our DFT code, in a cell that a learned potential had quenched. A defect's structure is a minimum from a search about one site. It needn't be the lowest there, nor its charge the stable one. The cell has one defect for about 100 O, and a uniform background cancels any charge. Its O are matched to the perfect film's by the least movement, which also names any vacant site, and a distance from the defect is from the nearest of that site and its H. r²SCAN and LAK are meta-GGAs, and HSE06 is a screened hybrid. A shift is a core electron's binding energy, as XPS sees it, less its element's mean in the perfect cell. An initial-state shift has no hole, and is that of the depth of r²SCAN's 1s level, for the metals too. A shift with the hole comes from the cost in total energy of taking an electron from one atom's O 1s, In 3d, Ga 2p or Zn 2p shell and out of the cell, while the valence electrons relax, without spin, and the atoms and the other core electrons are held. That cost less the 1s level's depth is set against its mean over eight O, or two atoms of that metal, drawn at random from the perfect cell, and the difference is added to the initial-state shift. A defect's cell is aligned with the perfect one on the levels of the half of the atoms that lie furthest from the defect. The atoms described are any hydroxyl's O, the nearest metal to any H on metal and, where electrons are trapped, the nearby metal or pair of metals whose spheres gain most s electrons in r²SCAN. Beside an H, those must also match the metals that hold the electrons in our DFT code. If that leaves no O or no metal, the most changed one is added, which is that within 4 Å whose 1s level the defect moves most, up or down. In, Ga and Zn count as bonded to O within 2.65, 2.35 and 2.5 Å, and to H within 2.45, 2.2 and 2.25, and H to O within 1.3.", "film's_making": "The film is modelled by 6 cubic, periodic and stoichiometric cells of 168 atoms, with no surface and no hydrogen of their own. A learned potential cooled each from a melt, at 10 K/ps from 1,900 to 700 K, at no pressure. 2 more of this film's cells were dropped for beginning to crystallise. r²SCAN relaxed the cells to zero pressure, though a cube keeps a shear stress of about 1 GPa, and aged them: it put a vacancy (neutral, and +2) or a proton at each O, or a hydride beside each metal atom, relaxed, undid that and relaxed again, and kept any form that was over 0.04 eV lower with no O–O or metal–metal bond. A wider search can still find lower ones. A sputtered or ALD film isn't made so, and its structure may differ.", "known_errors": "An initial-state shift can have the wrong sign beside a defect: in our first 450 or so defects, r²SCAN's hole added 0.4 to 1.0 eV at a hydroxyl, and took 0.3 to 1.0 eV from a metal with trapped electrons, 0.2 ± 0.1 from a hydride's metal and 0.1 ± 0.2 from an O beside a vacancy. Beside a charged defect that was alone, with no free carriers, the shifts would be roughly 0.2 eV higher for each positive charge and lower for each negative one, which can be 100% of them, and that isn't added. The few drawn atoms leave the zero of the shifts with a hole unsure by about 0.04 eV, or 8% of a shift of 0.5 eV. In five defects' cells, a cutoff of 600 eV or four k-points moved r²SCAN's shifts by at most 0.01 eV, or 2% of their mean size. Between gases, such shifts were within about 5% of those of PySCF with all electrons, though each metal had only two or three gases. No larger cell was tried, and no second code has repeated a film.", "lab_check": "Against hydroxyls' measured O 1s shifts in eight crystalline hydroxides and oxyhydroxides, r²SCAN's were 14% (0.16 eV) off on average, mostly too small, which passes our bar of 25%. LAK's and HSE06's were 12% off. In amorphous InGaZnO₄, ZnGa₂O₄ and ZnAl₂O₄, seven separations of O 1s from a metal's line, less the same in that metal's own oxide, were 92% (0.23 eV) off in r²SCAN, which misses that bar, though the sources themselves scatter by 0.1 to 0.3 eV. The shifts of metal–metal bonds in GaSe and InSe had the right sign and were 33% too small, but are too few for a test. No shift at a vacancy or a hydride was checked.", "series": "XPS shifts: added H atoms in amorphous In–Ga–Zn oxide (In:Ga:Zn = 4:2:3)", "cell": {"name": "cell 2, site 113", "atoms_with_no_defect": "In32 Ga16 Zn24 O96", "side_Å": 12.93, "film's_density_g/cm³": 6.04}, "charge": "−1", "hydrogen_is": "a hydroxyl", "atoms_within_4_Å_of_the_defect_or_described_below,_by_their_numbers_in_this_cell,_xyz_in_Å": "H 168: 0.00 0.00 0.00; O 109: 0.45 0.81 -0.30; O 113: -1.35 -1.44 -0.79; In 16: 1.26 0.20 -2.28; O 87: 0.69 -2.32 1.06; In 27: 2.30 1.24 0.70; O 95: -2.59 0.79 1.30; In 14: -2.97 -0.16 -0.50; O 136: 1.80 0.21 2.44; Zn 48: -1.31 2.09 1.79; O 121: 2.01 -1.81 -1.61; In 15: -1.41 -2.75 0.91; O 112: -0.38 1.38 -2.93; Ga 44: 1.35 -3.06 -0.47; O 149: 3.12 0.69 -1.20; In 6: -1.06 2.88 -1.67; O 88: -2.76 1.49 -1.84; O 145: -1.12 3.45 0.33; In 3: -1.01 -2.43 -2.68; In 9: 2.23 -1.83 2.43; O 82: 0.29 2.83 2.71; O 159: 0.53 -1.36 -3.66; In 23: -5.44 -0.32 -1.70", "about_this_form": ["Its H is bonded as at charge +1, and metals nearby trap the two further electrons. Except in Ga-rich films with no In, such forms nearly always lie over their site's form at +1 in HSE06, even with the Fermi level at the conduction edge."], "atoms": [{"line": "O 1s of atom 109", "is": "a hydroxyl's O", "neighbours_(and_how_many_O_each_metal_has)": "In at 2.14 Å (5 O), In at 2.22 Å (6 O); H at 0.974 Å", "from_the_defect_Å": 0.97, "in_the_perfect_film": "In at 2.08 Å (5 O), In at 2.11 Å (6 O), In at 2.15 Å (5 O)", "moved_from_there_Å": 0.11, "initial-state_shift_in_r²SCAN_eV": 0.5, "of_which_the_change_from_the_perfect_film_eV": 1.1, "shift_with_the_hole_eV": {"r²SCAN": 1.12, "LAK": 1.27, "HSE06": 1.14}}, {"line": "In 3d of atom 23", "is": "a metal with a share of the trapped electrons", "neighbours": "O at 2.07, 2.21, 2.31 and 2.37 Å; nearest metal In at 2.75 Å", "from_the_defect_Å": 5.71, "in_the_perfect_film": "O at 2.07, 2.08, 2.21, 2.21 and 2.28 Å; nearest metal Ga at 3.07 Å", "moved_from_there_Å": 0.35, "s_electrons_gained_in_r²SCAN": 0.18, "initial-state_shift_in_r²SCAN_eV": 0.35, "of_which_the_change_from_the_perfect_film_eV": 0.09, "shift_with_the_hole_eV": {"r²SCAN": -0.2, "LAK": -0.23, "HSE06": -0.23}}, {"line": "In 3d of atom 14", "is": "a metal with a share of the trapped electrons", "neighbours": "O at 2.07, 2.09, 2.13 and 2.61 Å; nearest metal In at 2.75 Å", "from_the_defect_Å": 3.02, "in_the_perfect_film": "O at 2.04, 2.05, 2.15, 2.16 and 2.23 Å; nearest metal Ga at 3.11 Å", "moved_from_there_Å": 1.36, "s_electrons_gained_in_r²SCAN": 0.1, "initial-state_shift_in_r²SCAN_eV": -0.05, "of_which_the_change_from_the_perfect_film_eV": 0.27, "shift_with_the_hole_eV": {"r²SCAN": -0.53, "LAK": -0.61, "HSE06": -0.58}}], "other_atoms_within_4_Å": {"columns": "the atom (and its neighbours), its distance from the defect in Å, its initial-state shift in r²SCAN, and the change in that from the perfect film, in eV", "rows": ["O 113 (In3) 2.13 -0.13 0.15", "In 16 (6 O) 2.61 -0.26 -0.10", "O 87 (In2Ga) 2.64 -0.26 0.10", "In 27 (5 O) 2.71 0.08 0.17", "O 95 (InZn2) 3.00 -0.54 -0.34", "O 136 (In3) 3.04 -0.26 0.08", "Zn 48 (4 O) 3.05 0.08 -0.16", "O 121 (In2GaZn) 3.15 0.04 0.16", "In 15 (5 O) 3.22 0.23 0.23", "O 112 (In2Ga, was In3Ga) 3.26 -0.66 -1.02", "Ga 44 (4 O) 3.38 -0.41 0.12", "O 149 (In4) 3.42 -0.30 0.14", "In 6 (5 O) 3.50 -0.25 -0.56", "O 88 (In2GaZn, was In2Ga) 3.63 -0.54 -0.14", "O 145 (In2Zn2) 3.64 0.12 -0.14", "In 3 (6 O) 3.76 -0.02 0.07", "In 9 (5 O) 3.77 0.01 0.12", "O 82 (In3Zn) 3.93 -0.06 -0.17", "O 159 (In3Zn) 3.94 -0.33 -0.17"]}, "initial-state_shifts_in_r²SCAN_of_the_cell's_95_O_other_than_a_hydroxyl's": {"mean_change_from_the_perfect_film_of_the_11_within_4_Å_eV": -0.12, "greatest_eV": {"here": 0.76, "at_the_same_sites_in_the_perfect_film": 0.83}, "number_over_+0.8_eV": {"here": 0, "at_the_same_sites_in_the_perfect_film": 1}}, "rough_addition_to_the_shifts_beside_the_defect_if_it_were_alone,_with_no_background_or_free_carriers,_as_a_point_charge_in_the_film's_calculated_static_permittivity_eV": -0.2, "mean_seconds_for_one_hole_on_16_vCPUs,_with_the_last_two_starting_from_r²SCAN's_orbitals": {"the start in PBEsol": 255, "r²SCAN": 435, "LAK": 596, "HSE06": 2586}, "run_times": ["r²SCAN ground state, with core levels and field gradients, in VASP, 2 runs (168 to 169 atoms): 470 to 508 s each on 16 vCPUs (Intel Xeon).", "single points with a core hole in r²SCAN, then LAK, then HSE06, in VASP, 3 runs (169 atoms): 3,342 to 4,379 s each on 16 vCPUs (AMD EPYC, Intel Xeon).", "LAK ground state, with core levels and field gradients, in VASP (169 atoms): 816 s on 16 vCPUs (Intel Xeon).", "HSE06 ground state, with core levels and field gradients, in VASP (169 atoms): 3,107 s on 16 vCPUs (Intel Xeon)."]}